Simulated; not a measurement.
{"formula": "LaMnCoC2", "space_group": "I-4m2", "property": "Bader charges", "method": {"name": "r²SCAN, with Bader's analysis of the density", "program": "our DFT code", "known_error": "In our tests on over 100 crystals, our DFT code's and VASP's mean charges of an element differed by 0.01 e in the median, and by about 0.3 e at most, in perchlorates, where our DFT code's match a calculation with all the electrons."}, "notes": ["A Bader charge is not an oxidation state: in a salt it's usually smaller, and in an alloy it also counts how the atoms share the space.", "Our own script averages the atoms' charges, and gives any maximum of the density on a bond between two like atoms of a non-metal or metalloid to those atoms.", "Electrons between the atoms, as in an electride, count as an atom's unless the density has a maximum there.", "The remaining notes are on the crystal's structure and ground state.", "r²SCAN puts the magnetic metals Cr, Fe and Co too low in energy beside many of their compounds, so one that has been made can seem unstable, most of all where that element is among its competing phases.", "r²SCAN can give a metal moments that are too large, or that the real one lacks, and can choose the wrong order."], "caution": "The crystal's structure or ground state is in some doubt; see the notes after the results.", "values": {"mean_charges_e": {"La": 1.52, "Mn": 0.9, "Co": 0.33, "C": -1.38}, "mean_basin_volumes_Å3": {"La": 19.9, "Mn": 8.9, "Co": 9.8, "C": 12.1}}, "structure": {"cell": {"a": 3.419, "c": 10.74}, "sites": [["La", "2a", 0, 0, 0], ["Mn", "2c", 0, 0.5, 0.25], ["Co", "2d", 0, 0.5, 0.75], ["C", "4e", 0, 0, 0.3406]], "relaxed_in": "r²SCAN", "starting_structure": "a guess, made by putting other elements into a known structure and scaling its cell"}, "ground_state": {"method": "r²SCAN", "program": "our DFT code", "energy_above_hull_meV_per_atom": 127, "magnetic_order": "antiferromagnetic"}, "notes_on_the_results": {"notes": ["The remaining notes are on the crystal's structure and ground state.", "The crystal's relaxation moved far from the starting structure."]}, "run_times": {"this_property": ["Our DFT code, r²SCAN single point with Bader charges (10 atoms, 800 k-points, spin-polarised): 41 s on 16 vCPUs (AMD EPYC)."]}}